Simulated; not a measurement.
{"formula": "Ga2SbAs", "space_group": "I-42d", "property": "band gap under pressure", "method": {"name": "r²SCAN+rVV10, from cells of slightly less and more volume with the shape and atoms relaxed, at 0 K", "program": "dft", "known_error": "In our tests of r²SCAN on nine mostly stiff crystals without moments, the gap's dE/d ln V was on average 1.0 eV from the measured one and its dE/dP 7 meV per GPa, though a soft crystal's error per GPa can be many times that."}, "notes": ["The slopes leave out spin–orbit coupling, which can change them.", "The remaining notes are on the crystal's structure and ground state.", "Without spin–orbit coupling, a narrow gap in r²SCAN+rVV10 of a compound of Sb, Te, Hg or Tl can be too wide as well as too narrow.", "With spin–orbit coupling a gap in r²SCAN+rVV10 is usually too narrow, so it needn't be nearer the real one than the gap without."], "structure": {"cell": {"a": 5.88, "c": 11.717}, "sites": [["Ga", "8d", 0.2749, 0.25, 0.125], ["Sb", "4a", 0, 0, 0], ["As", "4b", 0, 0, 0.5]], "relaxed_in": "r²SCAN+rVV10", "starting_structure": "a calculated one from the Alexandria database"}, "values": {"gap_slope_with_pressure_meV_per_GPa": 122, "gap_slope_with_log_volume_eV": -7.86, "least_direct_gap_slope_with_log_volume_eV": -7.86, "hydrostatic_bulk_modulus_GPa": 64.4}, "ground_state": {"method": "r²SCAN+rVV10", "program": "dft", "energy_above_hull_meV_per_atom": 17, "band_gap_eV": 0.7, "band_gap_with_spin_orbit_eV": 0.55, "magnetic_order": "none"}, "notes_on_the_results": {"notes": ["With 2% less and more volume (steps of 0.02 in ln V), and the shape and atoms relaxed, the pressure changes by +1.35 and −1.23 GPa, which is a bulk modulus of 64.4 GPa. Each 1% of volume changes a by 0.34% and c by 0.33%.", "The r²SCAN+rVV10 gap changes by +158 meV when squeezed and by −156 meV when stretched, so dE/d ln V is −7.86 eV and dE/dP is 121.9 meV per GPa.", "The gap stays direct, so the least direct gap has nearly the same slope."]}, "run_times": {"this_property": ["r²SCAN+rVV10 relaxation in a fixed cell, 5 runs (8 atoms, 200 k-points): from 7 s (1 step) to 12 s (3 steps) on 16 vCPUs (AMD EPYC), summing to 44 s.", "r²SCAN+rVV10 single point with band energies, 3 runs (8 atoms, 147 k-points, bands at 37 k-points): 12 s each on 4 vCPUs (AMD EPYC), summing to 36 s.", "Together these used 14 vCPU-minutes."]}}